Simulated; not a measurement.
{"formula": "LiAcPt2In", "space_group": "I-4m2", "property": "optical response and colour of a metal", "method": {"name": "r²SCAN", "program": "dft", "known_error": "In our tests on 21 metals, its reflectance near 633 nm missed the measured one by 4 percentage points in the median, but by 19 to 28 in copper, TiN and AuAl₂, and in an earlier test by 38 in VN."}, "notes": ["The spectrum is that of independent particles, without local fields or spin–orbit coupling. The free electrons' damping isn't calculated, but taken as 0.1 eV. The transitions between bands are smeared by 0.1 eV, and their lifetimes, which would smooth peaks and dips, are left out.", "A reflectance is a flat surface's at normal incidence, and the colour is that of its mirror reflection in daylight. They and ε are means over polarisations. The film is free-standing and has that mean ε, and the sunlight is AM1.5G. The sphere is far smaller than the wavelength, and a value for a range is a mean over photon energy. The dip is the lowest clear local minimum from 390 to 750 nm, and its place is only rough.", "The lowest plasmon is taken as the first energy at which ε₁ rises through zero with an ε₂ under 2, or under 5 if that zero is sharp. The strongest peak of energy loss can lie far higher. Over 8 eV ε₁ often grazes zero, so the plasmon can be many eV wide, and another zero could have counted. Its energy hasn't been tested against measurement."], "structure": {"cell": {"a": 4.136, "c": 12.697}, "sites": [["Li", "2a", 0, 0, 0], ["Ac", "2c", 0, 0.5, 0.25], ["Pt", "4f", 0, 0.5, 0.6418], ["In", "2b", 0, 0, 0.5]], "relaxed_in": "r²SCAN", "starting_structure": "a calculated one from the Alexandria database"}, "values": {"unscreened_plasma_energy_of_free_electrons_eV": 4.36, "least_unscreened_plasma_energy_over_polarisations_eV": 4.16, "polarisation_of_plasmon_and_onset": "along c", "lowest_plasmon_eV": 10.79, "interband_onset_eV": null, "reflectance_percent": {"450 nm": 38, "550 nm": 46, "633 nm": 57, "650 nm": 59}, "permittivity_at_633_nm": {"ε1": -4.5, "ε2": 10}, "dip_in_reflectance": {"wavelength_nm": 480, "reflectance_percent": 35}, "interband_ε2": {"0.5 eV": 55, "0.75 eV": 68, "1 eV": 52, "1.25 eV": 30, "1.5 eV": 16, "2 eV": 10, "3 eV": 12, "5 eV": 5.3}, "plasmonic_quality_−ε1/ε2_at_633_nm": 0.44, "colour_CIELAB": {"L*": 74, "a*": 9, "b*": 10, "C*": 14}, "sunlight_absorbed_by_an_opaque_piece_percent": 39, "daylight_through_a_10_nm_film_percent": 43, "width_of_hyperbolic_range_eV": 0.0, "absorption_of_a_small_sphere_in_water_um2_per_um3": {"400 to 700 nm": 22, "700 to 1350 nm": 4.9}, "mean_interband_ε2_from_800_to_2500_nm": 45}, "ground_state": {"method": "r²SCAN", "program": "dft", "energy_above_hull_meV_per_atom": 0, "magnetic_order": "none"}, "notes_on_the_results": {"notes": ["The free electrons' plasma energy is 4.36 eV (4.2 across c and 4.7 along c). The plasmon is given for light polarised along c, where the crystal conducts best. That polarisation's ε₁ first rises through zero at 2.40 eV, but with an ε₂ of 7.1 that is too damped to count as a plasmon. The lowest zero that is sharp, or has little loss, is the plasmon at 10.79 eV.", "Up to 8 eV, the mean ε₂ of the transitions between bands has local peaks of 68 at 0.8 eV and 14 at 3.3 eV. For light polarised along c, the ε₂ of the transitions between bands is already over 1 at 0.3 eV, the lowest energy that is looked at, so no onset is given. A clear window, in which it stays under 1 just above the plasmon, is looked for only where the plasmon lies under 5 eV.", "At 633 nm, by axis, ε is −3.0 + 12i across c and −7.7 + 6.2i along c. Depending on the polarisation, it reflects 51% across c and 68% along c, a contrast of 16 points by the unrounded values.", "Between 0.5 and 5 eV, a small sphere of it in water absorbs with its most prominent peak at 2.32 eV, where its cross-section for each volume is 29 μm² per μm³ and ε is −0.72 + 6.6i for the polarisation that absorbs most. By 5 eV that cross-section has risen further, to 98. The sphere's plasmon needs ε₁ near −3.5 and a small ε₂.", "From 6.28 eV to 6.76 eV, ε₁ is negative for one polarisation and positive for another, and that is the widest of several such stretches. But to count as hyperbolic it has to be larger in size than ε₂ in both, and no such range is 0.05 eV wide. Within that stretch it comes nearest at 6.60 eV, where ε is −0.82 + 4.9i across c and 0.27 + 3.6i along c."]}, "run_times": {"this_property": ["r²SCAN single point with independent-particle optics (5 atoms, 576 k-points, 54 empty bands, k·p interpolation between the k-points): 11 min on 4 vCPUs (Intel Xeon)."]}}